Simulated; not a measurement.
{"formula": "HgC4N2H4Br2", "space_group": "C2/m", "property": "Seebeck coefficient against doping and temperature", "of": {"carriers": "electrons"}, "method": {"name": "Boltzmann equation at a constant relaxation time, on HSE06's bands with spin–orbit coupling, as our own script fitted them to its levels and r²SCAN's", "program": "The DFT code and BoltzTraP2 26.3.1", "known_error": "In our only tests with gaps over 1 eV in r²SCAN, on three oxides and TiCoSb, whose gaps reach 2.2 eV, it fell short of all 14 measured coefficients, typically by a third."}, "notes": ["BoltzTraP2 interpolated the bands from 359 k-points that symmetry leaves distinct, and misses further points near the edges by about 1 meV.", "Each mass is that of one parabolic band with as many electrons and the same conductivity or Seebeck coefficient.", "The values without an axis are for grains of all orientations side by side. In so low a symmetry the axes are the conductivity's principal ones, which are found anew at each doping and temperature.", "While one sign of carrier conducts, the coefficient depends on how the relaxation time changes with energy, and not on its length. The second set of values has scattering in proportion to the density of states, which in doped crystals missed measurements by more, nearly always falling short, and sometimes had the wrong sign.", "The highest power factor is sought among the dopings of 10¹⁷ to 10²¹ per cm³ that give the coefficient the carriers' own sign, and leave the Fermi level within 0.5 eV of the gap.", "Doping only moves the Fermi level in the static crystal's bands, which is crude at 10²¹ per cm³. Phonon drag and polarons are left out, and whether the crystal can be so doped or so heated isn't calculated.", "The remaining notes are on the crystal's structure and ground state.", "The gap in r²SCAN+rVV10 is typically 20 to 30% too narrow, by our tests."], "caution": "The crystal's structure or ground state is in some doubt; see the notes after the results.", "values": {"net_doping_per_cm3": [1e+18, 1e+19, 1e+20, 1e+21], "seebeck_coefficient_microvolt_per_K": {"300 K": [-558, -362, -176, -53], "600 K": [-655, -457, -264, -101], "900 K": [-711, -513, -317, -136]}, "seebeck_coefficient_with_scattering_by_density_of_states_microvolt_per_K": {"300 K": [-499, -304, -124, 2], "600 K": [-588, -390, -197, -30], "900 K": [-645, -446, -250, -72]}, "seebeck_coefficient_by_axis_microvolt_per_K": {"best conducting": {"300 K": [-557, -360, -175, -52], "600 K": [-652, -454, -261, -102], "900 K": [-710, -512, -316, -140]}, "second": {"300 K": [-556, -359, -173, -41], "600 K": [-643, -445, -250, -122], "900 K": [-690, -492, -295, -154]}, "third": {"300 K": [-566, -369, -184, -68], "600 K": [-677, -479, -286, -77], "900 K": [-735, -537, -341, -108]}}, "conductivity_over_relaxation_time_1e18_per_ohm_m_s": {"300 K": [0.017, 0.17, 1.6, 11], "600 K": [0.013, 0.13, 1.3, 9.2], "900 K": [0.0099, 0.099, 0.96, 7.5]}, "conductivity_over_relaxation_time_by_axis_1e18_per_ohm_m_s": {"best conducting": {"300 K": [0.027, 0.27, 2.6, 18], "600 K": [0.021, 0.21, 2.0, 15], "900 K": [0.016, 0.16, 1.5, 12]}, "second": {"300 K": [0.014, 0.14, 1.3, 8.4], "600 K": [0.01, 0.1, 1.0, 6.6], "900 K": [0.0073, 0.072, 0.7, 5.7]}, "third": {"300 K": [0.0093, 0.092, 0.9, 7.4], "600 K": [0.0081, 0.081, 0.8, 6.5], "900 K": [0.0068, 0.068, 0.67, 4.9]}}, "fermi_level_above_the_conduction_band_bottom_eV": {"300 K": [-0.1, -0.04, 0.03, 0.17], "600 K": [-0.27, -0.15, -0.03, 0.14], "900 K": [-0.47, -0.29, -0.11, 0.1]}, "conductivity_mass_in_electron_masses": {"300 K": [1.7, 1.7, 1.8, 2.5], "600 K": [2.1, 2.1, 2.2, 3.0], "900 K": [2.8, 2.9, 2.9, 3.8]}, "seebeck_mass_in_electron_masses": {"300 K": [1.7, 1.7, 1.7, 1.8], "600 K": [1.7, 1.7, 1.8, 1.8], "900 K": [1.8, 1.8, 1.8, 1.8]}, "highest_power_factor_over_relaxation_time_1e10_W_per_m_K2_s": {"300 K": 5.1, "600 K": 11, "900 K": 15}, "doping_at_that_power_factor_per_cm3": {"300 K": 2e+20, "600 K": 4e+20, "900 K": 6e+20}, "seebeck_coefficient_at_that_power_factor_microvolt_per_K": {"300 K": -147, "600 K": -162, "900 K": -178}, "gap_of_these_bands_eV": 3.02}, "structure": {"cell": {"a": 12.265, "b": 7.67, "c": 3.905, "beta": 94.79}, "sites": [["Hg", "2a", 0, 0, 0], ["C", "8j", 0.0881, 0.4094, 0.9233], ["N", "4g", 0, 0.3207, 0], ["H", "8j", 0.159, 0.3357, 0.859], ["Br", "4i", 0.1637, 0, 0.5308]], "relaxed_in": "r²SCAN+rVV10", "starting_structure": "a measured one from the Crystallography Open Database"}, "ground_state": {"method": "r²SCAN+rVV10", "program": "dft", "energy_above_hull_meV_per_atom": 249, "magnetic_order": "none"}, "notes_on_the_results": {"notes": ["The bands are r²SCAN's, corrected by a fit to HSE06's own levels at 57 k-points. Near the edges the fit misses a point that is left out of it by about 4 meV, on average.", "The bands have a gap of 3.02 eV, against a gap of 2.15 eV in r²SCAN with spin–orbit coupling.", "Within 0.3 eV of their bottom, the conduction bands have minima at the zone-boundary point k = (1, 0, −0.5) (one valley). Here k is in the reciprocal axes of the conventional cell. Valleys with a barrier of under 15 meV between them count as one.", "The remaining notes are on the crystal's structure and ground state.", "Learned potentials relaxed some other structures of this formula and put them higher, and DFT didn't calculate them, so one may still be lower."]}, "run_times": {"this_property": ["r²SCAN single point, 2 runs (13 atoms): 6 s (48 k-points) and 9 s (210 k-points) on 4 vCPUs (AMD EPYC).", "r²SCAN single point with band energies (13 atoms, 48 k-points, bands at 117 k-points): 7 s on 16 vCPUs (AMD EPYC).", "r²SCAN single point with band energies, 2 runs (13 atoms, 48 k-points): 7 s (bands at 51 k-points) and 7 s (bands at 15 k-points) on 4 vCPUs (AMD EPYC).", "r²SCAN+SOC single point with band energies, 5 runs (13 atoms, 48 k-points): from 8 s (bands at 14 k-points) to 15 s (bands at 164 k-points) on 16 vCPUs (AMD EPYC), summing to 60 s.", "Gaussian-process model of a hybrid's correction to the bands, 3 runs: 1 s each on 4 vCPUs (AMD EPYC), summing to 3 s.", "HSE06+SOC single point with band energies, 2 runs (13 atoms, 36 k-points, light settings): 46 s (bands at 19 k-points) and 2.2 min (bands at 24 k-points) on 16 vCPUs.", "BoltzTraP2, band interpolation and Boltzmann transport (13 atoms, 7 bands, 359 irreducible k-points): 5 s on 4 vCPUs (AMD EPYC).", "BoltzTraP2, band interpolation and search for valleys (13 atoms, 7 bands, 359 irreducible k-points): 3 s on 4 vCPUs (AMD EPYC).", "Together these used 69 vCPU-minutes."]}}